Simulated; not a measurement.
{"title": "H* + H* → H₂(g), with one atom from each of two neighbouring top atoms that aren't dimerised (GeH–H and GeH–H) on H-covered Ge(001)-2×1, strained by −1.5% in its plane", "sort": "recombinative desorption", "process": "epitaxy on Ge from the vapour, or its doping, pretreatment or contamination", "equation": "H* + H* → H₂(g)", "surface": "H-covered Ge(001)-2×1, strained by −1.5% in its plane: rows of dimers, of which one in eight is opened into two units like those of the dihydride. Each dangling bond bears H. The site is two neighbouring top atoms that aren't dimerised (Ge and Ge), which each bear H. Each also has an outer H. In this step one atom leaves each of the two, so that they can dimerise. Both can instead leave one of them, which for H₂ on Si has a far lower barrier, so this needn't be the face's own. In the equation, * marks a group on the surface.", "series": [{"series": "recombinative desorption, as the strain changes (reaction: H* + H* → H₂(g); crystal: Ge; face: (001)-2×1; cover of the other sites: H; with one atom from each of two neighbouring top atoms that aren't dimerised (GeH–H and GeH–H))", "what_changes": "the strain", "here": "strained by −1.5% in its plane"}, {"series": "recombinative desorption, as the crystal changes (reaction: H* + H* → H₂(g); face: (001)-2×1; cover of the other sites: H; site: two neighbouring top atoms that aren't dimerised; strain: strained by −1.5% in its plane)", "what_changes": "the crystal", "here": "Ge, with one atom from each of two neighbouring top atoms that aren't dimerised (GeH–H and GeH–H)"}, {"series": "recombinative desorption, as the site changes (reaction: H* + H* → H₂(g); crystal: Ge; face: (001)-2×1; cover of the other sites: H; strain: strained by −1.5% in its plane)", "what_changes": "the site", "here": "with one atom from each of two neighbouring top atoms that aren't dimerised (GeH–H and GeH–H)"}, {"series": "recombinative desorption, as the reaction changes (crystal: Ge; face: (001)-2×1; cover of the other sites: H; site: two neighbouring top atoms that aren't dimerised; strain: strained by −1.5% in its plane)", "what_changes": "the reaction", "here": "H* + H* → H₂(g), with one atom from each of two neighbouring top atoms that aren't dimerised (GeH–H and GeH–H)"}], "method": {"slab": "The slab has 7 atomic layers, and was built, before its strain, at the bulk's r²SCAN+rVV10 lattice constants. Its lowest two layers are held, as is the underside's ending of H. The top's reconstruction and cover were chosen, and weren't tested against others. For this record DFT relaxed all but the 64 held atoms of the slab's 162 (Ge₁₁₂H₅₀), in a periodic cell of 15.76 by 15.76 Å at 90° (2.48 nm²) that is 27.5 Å high.", "dft": "Plane-wave PAW DFT in our DFT code, with a cutoff of 510 eV (around which the plane waves fade out), the single k-point (0.25, 0.25), Gaussian smearing of 0.02 eV and a dipole correction. Each gas is one molecule in a box, at the same cutoff. Structures were converged on r²SCAN+rVV10's own forces, to 0.03 eV/Å unless a doubt says otherwise, by our optimiser, in which a learned potential only chooses the next point. Each energy is then a single point with a search for lower electronic states, magnetic ones included. The values in HSE06-D3(BJ), rev-vdW-DF2 and RPBE are such single points on r²SCAN+rVV10's structures, and not those methods' own minima or saddles. RPBE has no dispersion term, so can put a state that dispersion binds, as it does a large adsorbed molecule, far too high.", "search": "Paths were searched with the potential PET-MAD (PET-MAD-S 1.6, learned from r²SCAN without spin), with D3(BJ) added. From 1 choice of reacting atoms it relaxed 95 poses with the bonds half made, tried to climb from 1 of them to saddles, and drove the bonds from 10 other starts, and found 11 paths, repeats included. One of the lowest paths was then tried in DFT. Each saddle has a negative curvature in DFT, and was followed down on both sides. A lower path, or another reaction altogether, may exist.", "clusters": "A value “on a cluster” is the slab's in HSE06-D3(BJ), plus the named method's less HSE06-D3(BJ)'s on H16Ge9, which is cut from each structure around the reacting atoms, with H on its 12 cut bonds. A gas is its own cluster. Those runs are our DFT code's, all-electron and scalar-relativistic, with the functionals in x2c-TZVPPall with added diffuse functions, and with no counterpoise correction. Whatever the cluster leaves out, such as most of a molecule's binding by dispersion, stays the hybrid's.", "zero_point_terms": "They are harmonic, from the vibrations of 10 atoms at and around the reacting bonds, with all the others held. Each is for r²SCAN+rVV10's own states, and needn't suit a method whose value is between others."}, "known_errors": ["This sort of step missed our check against measurements. Against 6 measured barriers to the desorption of H₂ from Si, Ge and diamond, and of HCl and HBr from Ge, with zero-point terms added and the lowest of our mechanisms for each, r²SCAN+rVV10 was off by 0.33 eV on average (15% of their mean size), and too high in 4. On the same structures the error was 0.34 eV (15%) in HSE06-D3(BJ), 0.43 eV (19%) in rev-vdW-DF2, 0.49 eV (21%) in RPBE. Of 8 differences over 0.3 eV between those cases, r²SCAN+rVV10 had the right sign in 8, and was off by 0.63 eV (39%) on average. Most of the references rest on desorption peaks with an assumed prefactor, and are uncertain by about 15%. The largest misses, on diamond, are each for one mechanism. ", "In 94 random steps of this kind, a second search with two to four times the tries found a path more than 0.1 eV lower, or one with no barrier, in 6, where barriers averaged 1.0 eV. Six slower ones hadn't ended, and neither search can find a mechanism that wasn't among its routes.", "On our structures, mostly of non-metals, VASP's single points repeated 133 of r²SCAN+rVV10's barriers to 0.008 eV on average (1% of their mean size), and 159 reaction energies to 0.012 eV (1%). A finer k-mesh moved such values by under 0.01 eV on average (under 1%), and by 0.17 eV at most.", "Energies are electronic ones, extrapolated to no smearing, with no zero-point, thermal or entropy terms and no spin–orbit coupling. They hold for this slab and coverage, and the slab's size wasn't varied for this case."], "reacting_bonds": {"site_and_mechanism": "the two groups join and leave", "bonds_to_form": ["H161–H162"], "bonds_to_break": ["Ge11–H161", "Ge12–H162"], "pairs_that_the_search_drew_together": ["Ge11–Ge12"]}, "outcome": "One saddle was found on the path.", "values": [{"quantity": "barrier", "definition": "The energy of the saddle less that of the surface before the step.", "eV": {"r²SCAN+rVV10": 2.11, "HSE06-D3(BJ)": 2.14, "rev-vdW-DF2": 1.87, "RPBE": 1.87, "ωB97M-V on a cluster": null}, "agreement": "The slab's 3 methods with dispersion span 0.27 eV, or 13% of r²SCAN+rVV10's value.", "zero_point_term_to_add_eV": {"r²SCAN+rVV10": -0.14}}, {"quantity": "reverse barrier", "definition": "The energy of the saddle less that of intermediate 1. In RPBE, another of the path's saddles or minima gives a larger value, which is the one given.", "eV": {"r²SCAN+rVV10": 2.18, "HSE06-D3(BJ)": 2.2, "rev-vdW-DF2": 2.04, "RPBE": 2.2, "ωB97M-V on a cluster": null}, "agreement": "The slab's 3 methods with dispersion span 0.16 eV, or 7% of r²SCAN+rVV10's value.", "zero_point_term_to_add_eV": {"r²SCAN+rVV10": -0.04}}, {"quantity": "reaction energy", "definition": "The energy of the products apart less that of the surface before the step. It's negative where the step releases energy. The surface after was relaxed from this path's end, and may not be in its lowest form.", "eV": {"r²SCAN+rVV10": -0.04, "HSE06-D3(BJ)": 0.0, "rev-vdW-DF2": -0.12, "RPBE": -0.31, "ωB97M-V on a cluster": 0.04}, "agreement": "The slab's 3 methods with dispersion span 0.12 eV. RPBE, without dispersion, has the same sign as r²SCAN+rVV10. ωB97M-V on a cluster has the opposite sign to r²SCAN+rVV10.", "zero_point_term_to_add_eV": {"r²SCAN+rVV10": -0.13}}, {"quantity": "reaction energy before anything leaves", "definition": "The energy of the path's end less that of the surface before the step.", "eV": {"r²SCAN+rVV10": -0.05, "HSE06-D3(BJ)": -0.02, "rev-vdW-DF2": -0.15, "RPBE": -0.33, "ωB97M-V on a cluster": 0.03}, "agreement": "The slab's 3 methods with dispersion agree on the sign, and span 0.13 eV. RPBE, without dispersion, has the same sign as r²SCAN+rVV10.", "zero_point_term_to_add_eV": {"r²SCAN+rVV10": -0.11}}, {"quantity": "desorption energy of what leaves", "definition": "The energy of the products apart less that of the path's end. It includes the surface's relaxation afterwards, and no barrier to it was searched for.", "eV": {"r²SCAN+rVV10": 0.01, "HSE06-D3(BJ)": 0.02, "rev-vdW-DF2": 0.02, "RPBE": 0.02, "ωB97M-V on a cluster": 0.01}, "agreement": "The slab's 3 methods with dispersion agree on the sign, and span 0.01 eV.", "zero_point_term_to_add_eV": {"r²SCAN+rVV10": -0.02}}], "rate_constants": {"about": "log₁₀ of rates in s⁻¹ over one saddle at one site, by harmonic transition-state theory. Each takes its method's energies, and r²SCAN+rVV10's quantum vibrations of the atoms that the zero-point terms cover, with those under 50 cm⁻¹ raised to that. The spread is that of the methods with dispersion. It isn't the whole error, since tunnelling, other paths, anharmonic motion and the other atoms' entropy are left out. None is given where a barrier is too low for the theory, or from a molecule that the method binds by under 3kT. They haven't been checked against measurements, and aren't rates of growth or etching.", "tables": [{"of": "From the surface before the step over the saddle.", "rates": [{"celsius": 300, "log10_per_second": {"r²SCAN+rVV10": -2.7, "HSE06-D3(BJ)": -3.0, "rev-vdW-DF2": -0.6, "RPBE": -0.6}, "spread_in_decades": 2.4}, {"celsius": 400, "log10_per_second": {"r²SCAN+rVV10": 0.1, "HSE06-D3(BJ)": -0.2, "rev-vdW-DF2": 1.8, "RPBE": 1.8}, "spread_in_decades": 2.0}, {"celsius": 500, "log10_per_second": {"r²SCAN+rVV10": 2.1, "HSE06-D3(BJ)": 1.9, "rev-vdW-DF2": 3.6, "RPBE": 3.6}, "spread_in_decades": 1.7}]}]}, "notes": ["Where two minima follow each other on the path, the saddle between them wasn't located. They can differ in conformation or in bonding.", "ωB97M-V on a cluster gave no energy for the saddle. A closed shell or a doublet on the cluster can't stand for the slab's spin."], "states": {"about": "All of these are r²SCAN+rVV10's, unless a key names another method. An atom's number is its place in the cell, and a bonded neighbour is any atom within about 1.3 times the sum of the covalent radii, which at a saddle can be a mere contact. Energies count from the surface before the step, with any arriving gas far away. An imaginary wavenumber is from DFT's curvature along a direction that the optimiser's model gave, so its size is a lower limit. Stiff vibrations are the harmonic ones above 1300 cm⁻¹, of the atoms around the reacting bonds alone. Bader's charges are left out where their basins were doubtful, and on a slab with covalent bonds between like atoms, where their signs can mislead. Löwdin's are on another scale, and are too positive by the electrons that their orbitals miss, as their mean shows. Atoms' moments are Hirshfeld's. A slab's gap and edges are those of the whole thin slab at its k-points, surface states and underside included, so they aren't the material's own. Those points omit Γ, so they can overstate even the slab's gap, and serve only to compare states. Where a molecule has no bound empty level, its LUMO is a state of its box. The dipole is the whole cell's, and is positive where its positive end is on top.", "in_order": [{"state": "the surface before the step", "is": "a minimum", "energy_eV": 0.0, "lengths_Å": {"H161–H162": 2.26, "Ge11–H161": 1.53, "Ge12–H162": 1.53, "Ge11–Ge12": 4.23}, "stiff_vibrations_per_cm": [2068, 2069, 2095, 2109], "bonded_neighbours_Å": {"Ge11": "H161 1.53, H145 1.54, Ge23 2.42, Ge27 2.42", "Ge12": "H162 1.53, H146 1.54, Ge28 2.42, Ge24 2.42", "H161": "Ge11 1.53", "H162": "Ge12 1.53"}, "loewdin_charges_e": {"Ge11": 0.17, "Ge12": 0.17, "H161": -0.03, "H162": -0.03, "mean of all atoms": 0.03}, "gap_eV": {"r²SCAN+rVV10": 1.84, "HSE06-D3(BJ)": 2.24}, "band_edges_from_the_vacuum_eV": {"r²SCAN+rVV10": {"highest_filled": -5.04, "lowest_empty": -3.2}, "HSE06-D3(BJ)": {"highest_filled": -5.22, "lowest_empty": -2.98}}, "dipole_e_Å": 0.22}, {"state": "the path's start", "is": "a minimum", "energy_eV": 0.0, "lengths_Å": {"H161–H162": 2.24, "Ge11–H161": 1.53, "Ge12–H162": 1.53, "Ge11–Ge12": 4.22}}, {"state": "the saddle", "is": "a saddle", "energy_eV": 2.11, "lengths_Å": {"H161–H162": 0.76, "Ge11–H161": 2.54, "Ge12–H162": 2.63, "Ge11–Ge12": 4.3}, "angles_deg": {"Ge11–H161–H162": 140, "Ge12–H162–H161": 127}, "imaginary_wavenumber_per_cm": 332, "stiff_vibrations_per_cm": [1967, 1973, 3899], "bonded_neighbours_Å": {"Ge11": "H145 1.56, Ge27 2.42, Ge23 2.42", "Ge12": "H146 1.56, Ge28 2.42, Ge24 2.43", "H161": "H162 0.76", "H162": "H161 0.76"}, "loewdin_charges_e": {"Ge11": 0.08, "Ge12": 0.08, "H161": 0.02, "H162": 0.03, "mean of all atoms": 0.03}, "moments_muB": {"cell": 0.0, "Ge12": -0.5, "Ge11": 0.49}, "gap_eV": {"r²SCAN+rVV10": 1.01, "HSE06-D3(BJ)": 1.35}, "dipole_e_Å": 0.19}, {"state": "intermediate 1", "is": "a minimum", "energy_eV": -0.07, "lengths_Å": {"H161–H162": 0.74, "Ge11–H161": 3.82, "Ge12–H162": 3.89, "Ge11–Ge12": 2.49}, "stiff_vibrations_per_cm": [2053, 2059, 4415], "bonded_neighbours_Å": {"Ge11": "H145 1.54, Ge23 2.43, Ge27 2.43, Ge12 2.49", "Ge12": "H146 1.54, Ge24 2.43, Ge28 2.43, Ge11 2.49", "H161": "H162 0.74", "H162": "H161 0.74"}, "loewdin_charges_e": {"Ge11": 0.1, "Ge12": 0.1, "H161": 0.03, "H162": 0.04, "mean of all atoms": 0.03}, "gap_eV": {"r²SCAN+rVV10": 1.8, "HSE06-D3(BJ)": 2.19}, "dipole_e_Å": 0.23}, {"state": "the path's end", "is": "a minimum", "energy_eV": -0.05, "lengths_Å": {"H161–H162": 0.74, "Ge11–H161": 4.89, "Ge12–H162": 4.87, "Ge11–Ge12": 2.49}, "stiff_vibrations_per_cm": [2052, 2058, 4427], "bonded_neighbours_Å": {"Ge11": "H145 1.54, Ge23 2.43, Ge27 2.43, Ge12 2.49", "Ge12": "H146 1.54, Ge28 2.43, Ge24 2.43, Ge11 2.49", "H161": "H162 0.74", "H162": "H161 0.74"}, "loewdin_charges_e": {"Ge11": 0.1, "Ge12": 0.1, "H161": 0.04, "H162": 0.04, "mean of all atoms": 0.03}, "gap_eV": {"r²SCAN+rVV10": 1.8, "HSE06-D3(BJ)": 2.19}, "dipole_e_Å": 0.22}, {"state": "the surface after the step", "is": "a minimum", "lengths_Å": {"Ge11–Ge12": 2.49}, "stiff_vibrations_per_cm": [2051, 2058], "bonded_neighbours_Å": {"Ge11": "H145 1.54, Ge23 2.43, Ge27 2.43, Ge12 2.49", "Ge12": "H146 1.54, Ge24 2.43, Ge28 2.43, Ge11 2.49"}, "loewdin_charges_e": {"Ge11": 0.1, "Ge12": 0.1, "mean of all atoms": 0.03}, "gap_eV": {"r²SCAN+rVV10": 1.8, "HSE06-D3(BJ)": 2.19}, "band_edges_from_the_vacuum_eV": {"r²SCAN+rVV10": {"highest_filled": -5.04, "lowest_empty": -3.24}, "HSE06-D3(BJ)": {"highest_filled": -5.22, "lowest_empty": -3.02}}, "dipole_e_Å": 0.22}, {"state": "the leaving gas", "is": "a molecule of H₂", "lengths_Å": {"H161–H162": 0.74}, "stiff_vibrations_per_cm": [4432], "bonded_neighbours_Å": {"H161": "H162 0.74", "H162": "H161 0.74"}, "loewdin_charges_e": {"H161": 0.04, "H162": 0.04, "mean of all atoms": 0.04}, "homo_lumo_gap_eV": {"r²SCAN+rVV10": 10.91, "HSE06-D3(BJ)": 11.49}}]}, "structures": {"about": "Positions in Å of the reacting groups and the atoms that hold them, with the vacuum along +z. The slab is periodic in its plane, so two bonded atoms may be printed a cell apart. The minima and saddles are r²SCAN+rVV10's.", "the path's start": "Ge11 7.74 7.88 15.55; Ge12 11.96 7.88 15.55; Ge23 7.94 5.91 14.16; Ge24 11.77 5.91 14.16; Ge27 7.94 9.85 14.16; Ge28 11.76 9.86 14.16; H145 6.32 7.88 16.15; H146 13.37 7.88 16.16; H161 8.72 7.88 16.72; H162 10.97 7.88 16.72", "the saddle": "Ge11 7.71 7.88 15.55; Ge12 12.02 7.88 15.55; Ge23 7.94 5.90 14.17; Ge24 11.76 5.90 14.17; Ge27 7.94 9.86 14.17; Ge28 11.76 9.86 14.17; H145 6.24 7.88 16.04; H146 13.51 7.88 15.99; H161 9.47 8.04 17.38; H162 10.23 8.04 17.47", "the path's end": "Ge11 8.60 7.88 15.44; Ge12 11.09 7.88 15.45; Ge23 7.99 5.91 14.16; Ge24 11.71 5.91 14.16; Ge27 7.99 9.85 14.16; Ge28 11.71 9.85 14.16; H145 8.04 7.88 16.88; H146 11.66 7.88 16.88; H161 9.41 7.91 20.26; H162 10.15 7.86 20.22"}, "run_times": ["relaxations with the learned potential PET-MAD and D3(BJ) (162 atoms): 23 s on 8 vCPUs (Intel Xeon).", "search for the step's paths with the learned potential PET-MAD and D3(BJ) (162 atoms): 612 s on 16 vCPUs (AMD EPYC).", "r²SCAN+rVV10 relaxation in our DFT code, with the learned potential PET-MAD choosing the steps, 2 runs (160 to 162 atoms): 111 to 165 s each on 16 vCPUs (AMD EPYC).", "r²SCAN+rVV10 single point in our DFT code, with a search for lower electronic states, 7 runs (160 to 162 atoms): 204 to 1,254 s each on 16 vCPUs (AMD EPYC, AMD EPYC 9755, Intel Xeon, Intel Xeon 6975P-C).", "r²SCAN+rVV10 search for saddles and their ends in our DFT code, with the learned potential PET-MAD choosing the steps (162 atoms): 9,376 s on 16 vCPUs (AMD EPYC).", "r²SCAN+rVV10 relaxation of a molecule in our DFT code, with the learned potential PET-MAD choosing the steps (2 atoms): 25 s on 8 vCPUs (Intel Xeon).", "r²SCAN+rVV10 single point of a molecule in our DFT code, with a search for lower electronic states (2 atoms): 47 s on 8 vCPUs (AMD EPYC 9755).", "rev-vdW-DF2 single point of a molecule in our DFT code, with a search for lower electronic states (2 atoms): 14 s on 8 vCPUs (AMD EPYC).", "RPBE single point of a molecule in our DFT code, with a search for lower electronic states (2 atoms): 9 s on 8 vCPUs (AMD EPYC).", "HSE06-D3(BJ) single point of a molecule in our DFT code, with a search for lower electronic states (2 atoms): 19 s on 8 vCPUs (AMD EPYC).", "rev-vdW-DF2 single point in our DFT code, with a search for lower electronic states (162 atoms): 157 s on 16 vCPUs (AMD EPYC).", "RPBE single point in our DFT code, with a search for lower electronic states (162 atoms): 361 s on 16 vCPUs (AMD EPYC 9755).", "a run of our DFT code that needed more memory (162 atoms): 1,378 s on 16 vCPUs (Intel Xeon).", "HSE06-D3(BJ) single point in our DFT code, with a search for lower electronic states (162 atoms): 2,009 s on 32 vCPUs (AMD EPYC 9755).", "rev-vdW-DF2 single points on 4 structures in our DFT code, with a search for lower electronic states (162 atoms): 813 s on 16 vCPUs (AMD EPYC).", "RPBE single points on 4 structures in our DFT code, with a search for lower electronic states (162 atoms): 2,160 s on 16 vCPUs (AMD EPYC 9755).", "HSE06-D3(BJ) single points on 4 structures in our DFT code, with a search for lower electronic states (162 atoms): 4,865 s on 32 vCPUs (Intel Xeon).", "r²SCAN+rVV10 force constants by finite differences in our DFT code, 5 runs (160 to 162 atoms): 1,435 to 6,319 s each on 16 vCPUs (AMD EPYC, Intel Xeon, Intel Xeon 6975P-C).", "r²SCAN+rVV10 force constants by finite differences in our DFT code (2 atoms): 36 s on 8 vCPUs (AMD EPYC).", "single points of a molecule or a capped cluster in HSE06-D3(BJ), ωB97M-V, r²SCAN+rVV10, in a triple-zeta basis, in our DFT code, 5 runs (2 to 25 atoms): 7 to 107 s each on 8 vCPUs (AMD EPYC 9755)."]}